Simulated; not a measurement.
{"step": "CH3C(CH2)CH3* → CH3C(CH)CH3* + H*", "face": "β-Mo₂N(001)", "about": "Part of a network of reactions for the thermal atomic layer deposition of Mo2N on itself. The slab was cut from the crystal at rev-vdW-DF2's lattice (a = 4.244, c = 7.987 Å), and is 10.3 Å thick, with its lowest 67% of atoms held and Mo and N outermost. In rev-vdW-DF2 it had the lowest surface energy of 12 endings with the film's own formula, of 8 low-index faces that aren't polar, each in its smallest cell. In rev-vdW-DF2's tests of this slab with Cl, CO and an adatom, a finer k-mesh than the energies' moved an energy of adsorption by up to 0.03 eV (1.3%), a wider cell (where the site was the same) by 0.01 eV (0.4%), and more held layers by 0.01 eV (0.6%), where the percentages are of those energies' mean size. In rev-vdW-DF2 3.5% of the bulk crystal's phonon modes are imaginary, down to 125i cm⁻¹, so it may distort, though this slab didn't. By that functional's static energies this ending would take up more N wherever the film is stable, so a lone fragment here binds to a face that would probably be partly covered. Vibrations are taken on a rigid slab, so by the reduced mass the stretch of a bond to one of its N, other than H's, can be a quarter or more too low. The film is taken to be this form of the crystal, though it may grow in another, or be amorphous.", "method": "Plane-wave PAW DFT in our DFT code. rev-vdW-DF2 made the structures and vibrations, from starts that learned potentials proposed, and r²SCAN+rVV10, optB88-vdW and RPBE are single points on those structures. optB88-vdW is close kin to rev-vdW-DF2, so their agreement shows little, and RPBE has no dispersion, so it binds large fragments too weakly. A star marks what is adsorbed. Each fragment is alone in its cell on a clean face, where a film that grows is crowded and rough. Energies are electronic, with no zero-point energy unless they say so. The slab is Mo72N36, with its lowest 72 atoms held, in a cell of 1.08 nm² by 27.5 Å, with a dipole correction. Its k-mesh is 2×2 shifted for structures and 3×3 shifted for energies, which are extrapolated from a Gaussian smearing of 0.2 eV. Each energy had a search for lower electronic states. rev-vdW-DF2's also tested for a magnet, and the other methods have spin only where it found one. Wavenumbers are with the slab held still, so by the reduced mass the stretch of a bond to one of its atoms is too low, by up to about half where that atom is much the lighter. Reactants and products are each at their lowest found, and apart, from runs that aren't among those timed here. Free molecules and solids were relaxed in rev-vdW-DF2 too, in cells and meshes of their own, and each method has one cutoff for them and the slab. Atoms count as bonded within 1.22 times the sum of their covalent radii plus 0.1 Å, and hollows of different stacking aren't told apart.", "search": "The learned potential PET-MAD began 18 scans and 40 guesses with the bonds half made, and refined the lowest, which it also tried at 24 other places. Another learned potential climbed from 32 copies of the lowest tops. DFT tried 4 of the lowest paths, and a lower one may exist. Moves between sites and conformers are taken to be faster than the step. One calculator jumped between all these structures, which is the likely cause of any warning on its trajectory's energy.", "known_errors": ["Against 15 barriers of small molecules on Ru, Rh, Ir and NiAl, derived from measurements (three are those of functionals that match molecular beams, one of them RPBE), the mean absolute error was 0.41 eV (46% of the mean size) in rev-vdW-DF2, 0.50 (55%) in r²SCAN+rVV10, 0.35 (39%) in optB88-vdW and 0.16 (18%) in RPBE. On average rev-vdW-DF2 put the 7 from the gas 0.56 eV (77%) too low, the 5 splittings on the surface 0.29 eV (31%) too low and the 3 recombinations 0.28 eV (22%) too high. In rev-vdW-DF2, 29 differences between them of over 0.2 eV (0.87 on average) were 58% off, and 86% had the right sign. So rev-vdW-DF2 missed our pass mark (0.2 eV and 25%, with differences under 50% off and 85% right in sign). RPBE met it. Trends between faces are barely tested. No measured case had a halogen, a precursor or a large ligand, or was on Mo or a silicide.", "A random 162 steps were searched again on PET-MAD alone, about three times as hard and from another seed. In rev-vdW-DF2 its top was over 0.1 eV lower (about 14% of a typical barrier) in 24, and that much higher in 11. Only 10 of the lower ones were converged saddles that lead to the products, and those were at most 0.5 eV lower.", "As a test of the program alone, VASP made r²SCAN+rVV10 single points on the same structures for 1099 steps of smaller fragments without spin. Its barriers differed from our DFT code's by a mean 0.004 eV (0.6% of their mean size), and by at most 0.03."], "outcome": "The top is a saddle that was converged on DFT's forces, with a negative curvature along its mode. DFT relaxations from its two sides gave the structures before and after it. Those could stop at 0.05 eV/Å, so either may be a shelf and no true minimum.", "top_above_the_reactants_eV": {"rev-vdW-DF2": 0.54, "r²SCAN+rVV10": 0.63, "optB88-vdW": 0.63, "RPBE": 0.66, "range": "0.12 eV, 20% of their mean size (0.09 eV without RPBE)"}, "top_above_the_free_molecule_eV": {"rev-vdW-DF2": -0.89, "r²SCAN+rVV10": -1.06, "optB88-vdW": -0.81, "RPBE": 0.54, "range": "1.60 eV, 194% of their mean size (0.25 eV without RPBE)", "signs": "differ, but only by RPBE's"}, "reaction_energy_eV": {"rev-vdW-DF2": -0.05, "r²SCAN+rVV10": 0.04, "optB88-vdW": 0.09, "RPBE": 0.09, "range": "0.14 eV, of values near zero (0.14 eV without RPBE)", "signs": "differ"}, "rates": {"about": "By transition-state theory, at kT/h over the highest in free energy of the top and the two sides, with no tunnelling, diffusion or count of equivalent paths. Where two fragments meet, a constant is per site, and is to be multiplied by both coverages. The adsorbate's atoms vibrate harmonically on a rigid slab, with imaginary modes and those under 50 cm⁻¹ raised to that, which understates the entropy of what is loosely bound.", "°C": [200, 300, 400], "forward": {"rev-vdW-DF2_zero_point_change_to_the_top_eV": -0.16, "rev-vdW-DF2_prefactor_over_the_top_at_300_°C_per_s": "2.9e+12", "log10_rate_constant_per_s": {"rev-vdW-DF2": [8.4, 9.1, 9.6], "r²SCAN+rVV10": [7.5, 8.4, 9.0], "optB88-vdW": [7.4, 8.3, 9.0], "RPBE": [7.1, 8.0, 8.7], "range": [1.3, 1.1, 0.9], "range_without_RPBE": [1.0, 0.8, 0.6]}}, "backward": {"rev-vdW-DF2_zero_point_change_to_the_top_eV": 0.04, "rev-vdW-DF2_prefactor_over_the_top_at_300_°C_per_s": "7.0e+12", "log10_rate_constant_per_s": {"rev-vdW-DF2": [6.1, 7.3, 8.1], "r²SCAN+rVV10": [6.2, 7.3, 8.2], "optB88-vdW": [6.6, 7.7, 8.5], "RPBE": [6.3, 7.4, 8.2], "range": [0.5, 0.4, 0.4], "range_without_RPBE": [0.5, 0.4, 0.4]}}, "from_the_gas": {"about": "Of an ideal gas that is trapped at every collision, and then either leaves or takes this step, on 15 sites a nm².", "collisions_per_site_and_s_at_10_Pa": [11000.0, 9800.0, 9000.0], "log10_chance_per_collision": {"rev-vdW-DF2": [0.0, 0.0, 0.0], "r²SCAN+rVV10": [0.0, 0.0, 0.0], "optB88-vdW": [0.0, 0.0, 0.0], "RPBE": [-9.4, -8.6, -8.0], "range": [9.4, 8.6, 8.0], "range_without_RPBE": [0.0, 0.0, 0.0]}}}, "in_rev-vdW-DF2": {"apart": {"CH3C(CH2)CH3*": "C to 1 Mo (×2)", "CH3C(CH)CH3*": "C to 3 Mo; H to 1 Mo (×2); C to 1 Mo", "H*": "H to 4 Mo"}, "along_the_path": {"before": {"eV_against_the_top_on_the_structures_mesh": -0.36, "parting_C1–H3_Å": 1.14, "bonded": "C to 2 Mo; H to 1 Mo (×2); C to 1 Mo"}, "top": {"eV_against_the_top_on_the_structures_mesh": 0.0, "parting_C1–H3_Å": 1.6, "bonded": "C to 3 Mo; H to 1 Mo (×3); C to 1 Mo"}, "after": {"eV_against_the_top_on_the_structures_mesh": -0.25, "parting_C1–H3_Å": 2.51, "bonded": "C to 3 Mo; H to 1 Mo (×3); C to 1 Mo"}}, "at_the_top": {"bonds_to_the_slab_Å": {"C1–Mo(s)": [2.19, 2.22, 2.53], "H2–Mo(s)": [1.96], "H3–Mo(s)": [1.81], "C4–Mo(s)": [2.35], "H7–Mo(s)": [2.1]}, "own_bonds_Å": {"C1–H2": 1.19, "C1–C4": 1.45, "C4–C5": 1.51, "C4–C9": 1.52}, "bader_charge_e": -0.83, "bader_charges_e": {"C1": -0.45, "C4": -0.15, "C5": 0.02, "C9": 0.02}, "work_function_eV": {"clean": 4.15, "with_it": 3.85}, "d_band_centre_of_the_bonded_atoms_when_clean_eV": -0.3, "largest_move_of_a_slab_atom_Å": 0.26, "wavenumbers_cm-1": "787i 106 131 177 215 219 233 286 324 437 522 544 697 800 923 958 975 1017 1031 1119 1281 1313 1332 1351 1382 1426 1436 1469 1590 2114 2701 2876 2894 2971 3006 3017", "structure_Å": "C1 0.00 0.00 1.16; H2 -0.79 -0.80 1.56; H3 1.27 -0.83 1.65; C4 -0.24 1.21 1.91; C5 0.98 1.96 2.39; H6 0.78 3.03 2.59; H7 1.89 1.92 1.73; H8 1.37 1.50 3.32; C9 -1.32 1.18 2.99; H10 -1.65 2.20 3.24; H11 -0.93 0.71 3.92; H12 -2.21 0.61 2.66; Mo(s) -1.24 -1.01 -0.34; Mo(s) -1.12 1.84 -0.18; Mo(s) 1.56 -0.90 -0.14; Mo(s) 1.77 2.00 -0.37"}}, "notes": ["No barrier was sought between the gas and its adsorbed state."], "run_times": ["a search for a fragment's poses with the learned potential PET-MAD (120 atoms): 1,008 s on 16 vCPUs (Intel Xeon).", "a search for a step's saddles with the learned potential PET-MAD (120 atoms): 675 s on 16 vCPUs (Intel Xeon).", "rev-vdW-DF2 search for a saddle and its ends in our DFT code, with the learned potential PET-MAD choosing the steps, 2 runs (120 atoms): 666 to 1,288 s each on 16 vCPUs (AMD EPYC).", "rev-vdW-DF2 relaxation of a slab in our DFT code (108 atoms): 56 s on 16 vCPUs (AMD EPYC).", "rev-vdW-DF2 single point on a slab in our DFT code, with a search for lower electronic states, 3 runs (108 to 120 atoms): 31 to 1,487 s each on 16 vCPUs (AMD EPYC, Intel Xeon).", "r²SCAN+rVV10 single point on a slab in our DFT code, with a search for lower electronic states, 2 runs (108 to 120 atoms): 227 to 279 s each on 16 vCPUs (AMD EPYC).", "optB88-vdW single point on a slab in our DFT code, with a search for lower electronic states, 2 runs (108 to 120 atoms): 95 to 115 s each on 16 vCPUs (AMD EPYC, Intel Xeon).", "RPBE single point on a slab in our DFT code, with a search for lower electronic states, 2 runs (108 to 120 atoms): 93 to 122 s each on 16 vCPUs (AMD EPYC, Intel Xeon).", "searches for saddles and their ends with a learned potential, and not DFT (120 atoms): 22 s on one shared H100.", "rev-vdW-DF2 force constants of an adsorbate by finite differences in our DFT code, 2 runs (120 atoms): 591 to 1,636 s each on 16 vCPUs (AMD EPYC)."]}